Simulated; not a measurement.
{"formula": "MgTiO3", "space_group": "R3c", "property": "band gap under pressure", "method": {"name": "r²SCAN, from cells of slightly less and more volume with the shape and atoms relaxed, at 0 K", "program": "dft", "known_error": "In our tests of r²SCAN on nine mostly stiff crystals without moments, the gap's dE/d ln V was on average 1.0 eV from the measured one and its dE/dP 7 meV per GPa, though a soft crystal's error per GPa can be many times that."}, "notes": ["The remaining notes are on the crystal's structure and ground state.", "In a wide-gap oxide of Ti, V, Nb, Ta, Mo or W, the gap in r²SCAN is typically 0 to 15% below the measured edge of absorption, by our tests."], "caution": "Some of these results are doubtful; see the notes after them.", "values": {"gap_slope_with_pressure_meV_per_GPa": 5.5, "gap_slope_with_log_volume_eV": -0.95, "least_direct_gap_slope_with_log_volume_eV": -0.96, "hydrostatic_bulk_modulus_GPa": 175}, "measured": ["Measured on MgTiO3 (R-3): bulk modulus 161 GPa (single crystal, high-pressure single-crystal X-ray diffraction)."], "structure": {"cell": {"a": 5.069, "c": 13.743}, "sites": [["Mg", "6a", 0, 0, 0], ["Ti", "6a", 0, 0, 0.2141], ["O", "18b", 0.0425, 0.3465, 0.2734]], "relaxed_in": "r²SCAN", "starting_structure": "a calculated one from the Materials Cloud three-dimensional crystals database, as copied in the data set Massive Atomic Diversity"}, "ground_state": {"method": "r²SCAN", "program": "dft", "energy_above_hull_meV_per_atom": 21, "band_gap_eV": 3.89, "magnetic_order": "none"}, "notes_on_the_results": {"notes": ["With 2% less and more volume (steps of 0.02 in ln V), and the shape and atoms relaxed, the pressure changes by +3.68 and −3.30 GPa, which is a bulk modulus of 175 GPa. Each 1% of volume changes a by 0.29% and c by 0.42%.", "The r²SCAN gap changes by +22 meV when squeezed and by −16 meV when stretched, so dE/d ln V is −0.95 eV and dE/dP is 5.5 meV per GPa.", "The least direct gap changes by +22 meV when squeezed and by −16 meV when stretched, so its dE/d ln V is −0.96 eV and its dE/dP is 5.5 meV per GPa.", "A slope of under 1 eV in the volume is within the method's error, so even its sign is unsure.", "The remaining notes are on the crystal's structure and ground state.", "The crystal lies 21 meV per atom above another structure of this formula, a measured one (COD 9003758) in space group R-3."]}, "run_times": {"this_property": ["r²SCAN relaxation in a fixed cell, 5 runs (10 atoms, 432 k-points): from 6 s (3 steps) to 32 s (6 steps) on 16 vCPUs (AMD EPYC), summing to 96 s.", "r²SCAN single point with band energies, 3 runs (10 atoms, 108 k-points, bands at 35 k-points): 8 to 12 s each on 4 vCPUs, summing to 30 s.", "Together these used 28 vCPU-minutes."]}}